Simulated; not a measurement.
{"formula": "La4NBr5", "space_group": "C2/m", "property": "relaxed structure and formation energy", "method": {"name": "r²SCAN+rVV10", "program": "dft"}, "notes": ["A learned potential took the relaxation's first steps, and DFT finished it. No distortion of lower symmetry was looked for, except any that an order of spins or orbitals brings, so the crystal may be unstable against one.", "The hull is built from a list of measured and predicted phases of these elements, in the same method. Most of those were relaxed by a learned potential and then loosely by DFT, which in a few left the potential's cell as it was.", "A label such as La1 counts that element's sites, in the structure's order.", "The formation energy is relative to double hcp La, N₂ molecules and solid Br₂.", "Our list of phases has no other structure of this formula, so none was compared."], "caution": "Some of these results are doubtful; see the notes after them.", "structure": {"cell": {"a": 18.167, "b": 3.947, "c": 8.379, "beta": 104.48}, "sites": [["La", "4i", 0.1424, 0, 0.0779], ["La", "4i", 0.4991, 0, 0.2052], ["N", "2a", 0, 0, 0], ["Br", "2c", 0, 0, 0.5], ["Br", "4i", 0.3269, 0, 0.1805], ["Br", "4i", 0.3319, 0, 0.6413]], "relaxed_in": "r²SCAN+rVV10", "before_relaxation": {"source": "a calculated one from the Open Quantum Materials Database", "space_group": "C2/m", "cell": {"a": 18.413, "b": 3.979, "c": 8.484, "beta": 104.06}, "sites": [["La", "4i", 0.14, 0, 0.0764], ["La", "4i", 0.4984, 0, 0.205], ["N", "2a", 0, 0, 0], ["Br", "2c", 0, 0, 0.5], ["Br", "4i", 0.3273, 0, 0.1743], ["Br", "4i", 0.3349, 0, 0.6483]]}}, "values": {"formation_energy_eV_per_atom": -1.955, "energy_above_hull_meV_per_atom": 35, "cohesive_energy_eV_per_atom": 4.87, "band_gap_eV": 0.0, "states_at_fermi_level_per_eV_per_atom": 0.08, "unenhanced_sommerfeld_coefficient_mJ_per_K2_per_mol_of_atoms": 0.2, "density_g_per_cm3": 5.53, "volume_Å3_per_atom": 29.09, "magnetic_order": "none", "dimensions_of_bonding": 3, "is_polar": false, "nearest_neighbours_Å": {"La–N": 2.5, "La–Br": 3.02}, "neighbours": {"La1": "1 N at 2.50 Å, 5 Br (2 at 3.02, 2 at 3.08 and 1 at 3.25 Å) and 6 La (2 at 3.62, 2 at 3.63 and 2 at 3.95 Å) [LaNBr₅ octahedron, angles 80 to 100°]", "La2": "2 N at 2.62 Å (98° apart), 4 Br (1 at 3.02, 1 at 3.08 and 2 at 3.16 Å) and 5 La (1 at 3.45, 2 at 3.62 and 2 at 3.63 Å) [LaN₂Br₄ octahedron, angles 77 to 98°]", "N": "6 La (2 at 2.50 and 4 at 2.62 Å)", "Br1": "4 La at 3.16 Å", "Br2": "4 La (3 at 3.08 and 1 at 3.25 Å)", "Br3": "3 La at 3.02 Å"}, "lowest_mixture_of_other_formulas": [{"formula": "La2NBr3", "space_group": "I4_1/a", "share_of_atoms": 0.6, "formation_energy_eV_per_atom": -2.248, "structure_is_by_analogy": true}, {"formula": "LaBr", "space_group": "P6_3/mmc", "share_of_atoms": 0.4, "formation_energy_eV_per_atom": -1.605, "structure_is_by_analogy": true}], "energy_above_that_mixture_meV_per_atom": 35}, "notes_on_the_results": {"notes": ["The states at the Fermi level are averaged over about 0.1 eV. Its bands overlap so little that this average may be what gives it most of them, so they and the Sommerfeld coefficient are only rough.", "Through its 1 N and 5 Br, La1 shares edges with 8 La, and corners with 2 La (La–N/Br–La 169 to 180°). Through its 2 N and 4 Br, La2 shares edges with 8 La, and corners with 5 La (La–N/Br–La 169 to 180°).", "The relaxed crystal is itself among the listed phases, one from OQMD.", "No moments survive from a start with parallel spins.", "It has no gap, as the valence and conduction bands overlap, by at least 0.04 eV.", "Its bands, in r²SCAN+rVV10, touch or overlap only slightly, and that functional can close a real gap."], "on_the_method": {"known_error": "On compounds with a large volume per atom in our tests, it missed measured formation enthalpies by 0.06 eV per atom and volumes by 1.7% on average. Its competing phases and elements may have used any of our builds. Put on one zero, their energies agreed within 0.13 meV per atom in nine of ten, but about one magnetic run in fifty ended in another state."}}, "run_times": {"relaxation_and_ground_state": ["The learned potential PET-MAD, first guess at the structure, which DFT may not use (10 atoms): 13 s on 4 vCPUs (AMD EPYC).", "r²SCAN+rVV10 single point, 3 runs (10 atoms): from 11 s (60 k-points, light settings) to 21 s (36 k-points, spin-polarised) on 4 vCPUs (Intel Xeon), summing to 50 s.", "r²SCAN+rVV10 single point, 3 runs (10 atoms): from 12 s (160 k-points) to 16 s (405 k-points) on 16 vCPUs (Intel Xeon), summing to 44 s.", "r²SCAN+rVV10 relaxation (10 atoms, 80 k-points, 5 steps): 15 s on 16 vCPUs (Intel Xeon).", "r²SCAN+rVV10 single point with band energies, 4 runs (10 atoms, 160 k-points): from 7 s (bands at 30 k-points) to 53 s (bands at 227 k-points) on 16 vCPUs, summing to 90 s.", "Together these used 44 vCPU-minutes."]}}